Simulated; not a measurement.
{"formula": "Rb2SrPu2O7", "space_group": "I4/mmm", "property": "magnetic ground state among collinear orders", "method": {"name": "r²SCAN", "program": "dft", "known_error": "On compounds of Ce, Yb and the actinides in our tests, it told rightly whether a magnet has a net moment or is an antiferromagnet in 29 of 41, and gave moments to 30 of 43 that have no magnetic order."}, "notes": ["The moments are spins alone, and a site's is that within a sphere whose radius is about 0.4 of its atom's shortest bond.", "A label such as O2 counts that element's sites, in the structure's order.", "A partly filled 5f shell has several states in r²SCAN, and a calculation can end in one that is up to 0.1 eV per atom above the lowest, with another gap and another ranking of the magnetic orders.", "The moments on plutonium are the spins alone, without the orbital moment, which opposes the spin and is usually as large or larger. The real moments on plutonium, and their order, may be quite different, or they may vanish.", "r²SCAN puts the filled 5f levels of plutonium too high and the empty ones too low, so the real gap may be much wider than r²SCAN's, as it was by 1.5 to 2 eV in our tests of three dioxides."], "caution": "Some of these results are doubtful; see the notes after them.", "values": {"magnetic_order": "antiferromagnetic", "kind_of_order_is_decided_in_this_method": true, "net_moment_μB_per_formula_unit": 0.0, "site_moments_μB": {"Pu": [2.62, -2.62], "O2": [0.08, -0.08], "O3": [0.04, -0.04]}, "list_of_orders_from_another_structure_or_filling": [{"order": "spins opposed in none of the Pu–Pu pairs at 4.20 Å, half at 4.32 Å and half at 7.62 Å", "energy_meV_per_magnetic_atom": -177}, {"order": "spins opposed in all of the Pu–Pu pairs at 4.20 Å, all at 4.32 Å and half at 7.62 Å", "energy_meV_per_magnetic_atom": -110}, {"order": "spins opposed in all of the Pu–Pu pairs at 4.20 Å, half at 4.32 Å and half at 7.62 Å", "energy_meV_per_magnetic_atom": -100}, {"order": "spins opposed in none of the Pu–Pu pairs at 4.20 Å, all at 4.32 Å and half at 7.62 Å", "energy_meV_per_magnetic_atom": -95}, {"order": "the ground state's order (spins opposed in all of the Pu–Pu pairs at 4.20 Å, none at 4.32 Å and all at 7.62 Å)", "energy_meV_per_magnetic_atom": -2.9}, {"order": "parallel spins", "energy_meV_per_magnetic_atom": 0}]}, "structure": {"cell": {"a": 4.32, "c": 22.43}, "sites": [["Rb", "4e", 0, 0, 0.191], ["Sr", "2a", 0, 0, 0], ["Pu", "4e", 0, 0, 0.4059], ["O", "2b", 0, 0, 0.5], ["O", "4e", 0, 0, 0.3179], ["O", "8g", 0, 0.5, 0.0828]], "relaxed_in": "r²SCAN", "starting_structure": "a calculated one from the Alexandria database"}, "ground_state": {"method": "r²SCAN", "program": "dft", "energy_above_hull_meV_per_atom": 25}, "notes_on_the_results": {"notes": ["By their coarse meshes of k-points, the list's energies can be several meV off.", "Spins are opposed in all of the Pu–Pu pairs at 4.22 Å and in none at 4.32 Å. The spins form alternating (001) layers, 4.2 to 7.0 Å apart. The pairs that O bridges at over 140° are Pu–O–Pu at 4.22 Å (180°), all opposed; and Pu–O–Pu at 4.32 Å (167°), all parallel.", "This is the lowest state found from 13 collinear starts. The list's distances and energies, per Pu, are from rougher runs with fewer k-points, on the structure to which parallel spins first relaxed. With the two compared states relaxed and with the full k-points, this state lies 12.3 meV per Pu below parallel spins. The order that is lowest in the list ends 16.7 meV per Pu above this one. The list leaves out further states, from −3.1 up. In the list, the states at −2.9 and 0 are metals.", "Parallel spins gain 189 meV per Pu on leaving the crystal's symmetry, under which the electrons share a degenerate level's orbitals equally. That comes from filling some of those orbitals rather than others, together with the distortion, and mostly from the filling if the atoms hardly move. The comparison of the orders allows for it.", "Spin–orbit coupling, which the search of orders leaves out, splits an f shell's levels by itself, so the real crystal may gain nothing by distorting.", "A distortion to a lower symmetry strains the crystal by up to 0.2% and shifts atoms by up to 0.03 Å, which is averaged out in the structure that is given.", "The list is from before parallel spins gained 189 meV per Pu, so its differences hold much of that gain, and aren't couplings of the spins.", "Its bands and formation energy have no values with spin–orbit coupling, since the further runs for that didn't find the crystal's gap again, even without the coupling.", "The sizes of their spin moments in μB with the coupling, and in brackets without it, are: Pu 2.43 (2.78), O 0.03 (0.00 to 0.16)."]}}